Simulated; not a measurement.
{"formula": "La3NiFeS7", "space_group": "P6_3", "property": "Bader charges", "method": {"name": "r²SCAN, with Bader's analysis of the density", "program": "our DFT code", "known_error": "In our tests on over 100 crystals, our DFT code's and VASP's mean charges of an element differed by 0.01 e in the median, and by about 0.3 e at most, in perchlorates, where our DFT code's match a calculation with all the electrons."}, "notes": ["A Bader charge is not an oxidation state: in a salt it's usually smaller, and in an alloy it also counts how the atoms share the space.", "Our own script averages the atoms' charges, and gives any maximum of the density on a bond between two like atoms of a non-metal or metalloid to those atoms.", "The remaining notes are on the crystal's structure and ground state.", "r²SCAN can choose the wrong magnetic order, or give one to a crystal that really has none."], "caution": "The crystal's structure or ground state is in some doubt; see the notes after the results.", "values": {"mean_charges_e": {"La": 1.95, "Ni": 0.83, "Fe": 1.22, "S": -1.13}, "mean_basin_volumes_Å3": {"La": 20.7, "Ni": 10.6, "Fe": 11.4, "S": 26.5}}, "structure": {"cell": {"a": 10.166, "c": 6.031}, "sites": [["La", "6c", 0.145, 0.3739, 0], ["Ni", "2a", 0, 0, 0.2918], ["Fe", "2b", "1/3", "2/3", 0.4176], ["S", "2b", "1/3", "2/3", 0.787], ["S", "6c", 0.0877, 0.2238, 0.5509], ["S", "6c", 0.0979, 0.5778, 0.2798]], "relaxed_in": "r²SCAN", "starting_structure": "a calculated one from the Alexandria database"}, "ground_state": {"method": "r²SCAN", "program": "our DFT code", "energy_above_hull_meV_per_atom": 0, "magnetic_order": "antiferromagnetic"}, "notes_on_the_results": {"notes": ["The remaining notes are on the crystal's structure and ground state.", "Without a U, the gap in r²SCAN of a compound with moments on an open d shell can be several times too narrow."]}, "run_times": {"this_property": ["Our DFT code, r²SCAN single point with Bader charges (24 atoms, 96 k-points, spin-polarised): 68 s on 16 vCPUs (AMD EPYC)."]}}